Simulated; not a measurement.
{"formula": "V6IrAs", "space_group": "Pm-3", "property": "relaxed structure and formation energy", "method": {"name": "r²SCAN", "program": "dft", "known_error": "On alloys and other crystals with few anions or none in our tests, it missed measured formation enthalpies by 0.05 eV per atom and volumes by 1.5% on average. Its competing phases and elements may have used any of our builds. Put on one zero, their energies agreed within 0.13 meV per atom in nine of ten, but about one magnetic run in fifty ended in another state."}, "notes": ["A learned potential took the relaxation's first steps, and DFT finished it. No distortion of lower symmetry was looked for, except any that an order of spins or orbitals brings, so the crystal may be unstable against one.", "The values with spin–orbit coupling rest on a further run, with no atom moved. All the others leave it out.", "The hull is built from a list of measured and predicted phases of these elements, in the same method. Most of those were relaxed by a learned potential and then loosely by DFT, which in a few left the potential's cell as it was.", "In our tests the cohesive energies of 22 transition metals missed by 0.4 eV per atom on average, and a compound carries its elements' errors in proportion.", "The states at the Fermi level are averaged over about 0.1 eV.", "The formation energy is relative to bcc V, fcc Ir and black As (not its usual form).", "Our list of phases has no other structure of this formula, so none was compared."], "values": {"formation_energy_eV_per_atom": -0.488, "energy_above_hull_meV_per_atom": 56, "cohesive_energy_eV_per_atom": 5.24, "band_gap_eV": 0.0, "states_at_fermi_level_per_eV_per_atom": 1.04, "unenhanced_sommerfeld_coefficient_mJ_per_K2_per_mol_of_atoms": 2.45, "density_g_per_cm3": 8.91, "volume_Å3_per_atom": 13.34, "magnetic_order": "none", "formation_energy_with_spin_orbit_eV_per_atom": -0.495, "band_gap_with_spin_orbit_eV": 0.0, "states_at_fermi_level_with_spin_orbit_per_eV_per_atom": 0.99, "dimensions_of_bonding": 3, "is_polar": false, "nearest_neighbours_Å": {"V–V": 2.36, "V–As": 2.65, "V–Ir": 2.65}, "neighbours": {"V": "10 V (1 at 2.36, 1 at 2.38 and 8 at 2.90 Å), 2 Ir at 2.65 Å and 2 As at 2.65 Å", "Ir": "12 V at 2.65 Å [icosahedron]", "As": "12 V at 2.65 Å [AsV₁₂ icosahedron]"}, "lowest_mixture_of_other_formulas": [{"formula": "V3As", "space_group": "Pm-3n", "share_of_atoms": 0.5, "formation_energy_eV_per_atom": -0.527, "structure_is_from": "the Materials Project"}, {"formula": "V3Ir", "space_group": "Pm-3n", "share_of_atoms": 0.5, "formation_energy_eV_per_atom": -0.563, "structure_is_from": "the Materials Project"}], "energy_above_that_mixture_meV_per_atom": 56}, "structure": {"cell": {"a": 4.744}, "sites": [["V", "6f", 0.249, 0, 0.5], ["Ir", "1a", 0, 0, 0], ["As", "1b", 0.5, 0.5, 0.5]], "relaxed_in": "r²SCAN", "before_relaxation": {"source": "a calculated one, made by putting other elements into a structure from the Materials Project or the Crystallography Open Database and relaxing it with the learned potential PET-OMat", "space_group": "Pm-3", "cell": {"a": 4.758}, "sites": [["V", "6f", 0.2505, 0, 0.5], ["Ir", "1a", 0, 0, 0], ["As", "1b", 0.5, 0.5, 0.5]]}}, "notes_on_the_results": {"notes": ["No lower state came from starting with parallel or opposed spins."]}, "run_times": {"relaxation_and_ground_state": ["The learned potential PET-OMat, first guess at the structure, which DFT may not use (8 atoms): 7 s on 4 vCPUs (AMD EPYC).", "r²SCAN single point, 8 runs (8 atoms): from 6 s (432 k-points, light settings) to 26 s (432 k-points, spin-polarised, light settings) on 4 vCPUs (AMD EPYC), summing to 1.8 min.", "r²SCAN single point, 3 runs (16 atoms, spin-polarised, light settings): from 11 s (6×6×6 k-mesh) to 22 s (216 k-points) on 16 vCPUs (AMD EPYC), summing to 46 s.", "r²SCAN relaxation (8 atoms, 432 k-points, 6 steps): 14 s on 4 vCPUs (AMD EPYC).", "r²SCAN single point with band energies (8 atoms, 432 k-points, bands at 121 k-points): 15 s on 4 vCPUs (AMD EPYC).", "r²SCAN single point with density of states (8 atoms, 250 k-points, 2,000-point k-mesh for the density of states): 13 s on 4 vCPUs (AMD EPYC).", "r²SCAN+SOC single point with density of states (8 atoms, 250 k-points, 2,000-point k-mesh for the density of states): 13 s on 16 vCPUs (AMD EPYC).", "Together these used 26 vCPU-minutes."]}}